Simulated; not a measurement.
{"material": "amorphous SiO₂/largely crystalline HfO₂ with an oxide layer of 75% Ti and 25% Hg", "family": "dipole layers between amorphous silica and largely crystalline hafnia", "design": {"dopant": "Ti", "codopant": "Hg", "share": 25}, "added_cations_1e14_per_cm2": {"Hg": 1.81, "Ti": 5.44}, "method": "Learned potentials made this structure. NEP89 quenched the two films, and PET-MAD relaxed them, and then, with every mass set to 25 u, melted the middle of the stack at 5000 K, held it at 3200 K for 4.5 ps, cooled it to 1400 K in 9 ps and then to 100 K, and relaxed it. r²SCAN at 500 eV (PAW, Γ point, dipole correction) then relaxed it for up to 12 steps, towards 0.12 eV/Å. Atoms tagged 0 stayed where the potentials put them, and those tagged 2 moved as one body. The undoped stacks' and crystalline oxides' values were calculated beforehand in the DFT code, with the same PAW files. A threshold shift is the vacuum step of a blank, which is the same stack with a layer of HfO₂, less this stack's.", "check_against_measurements": "This method missed its check: for six elements, differences between mean shifts were 0.32 V off, where 0.25 was allowed and predicting no change gives 0.44. That supports a large change's direction, and not its size. The other quantities are unchecked. No measured shift was compared for Hg. Measured with Ti alone, in other stacks: about +0.25 V for 1 nm of its oxide (Maeng et al., Applied Physics Letters 96, 082905, 2010).", "limits": "There is no silicon channel, gate metal or fixed charge, and the layer was put at the interface by hand. The potentials have no explicit long-range electrostatics. PET-MAD's energies favour large dipoles more than r²SCAN's do, so it probably exaggerates differences between layers. The slab's free faces can set its gap. The melt's height is fixed by an assumed volume for each oxide, which the added thickness mostly repeats.", "note": "This is one small glass. Its step scatters from glass to glass by 0.6 to 1.2 V, depending on the layer, so only the mean of many is a prediction. A state's shares are as the DFT code divides it among the atoms, and another division would give other shares.", "zero_of_the_shifts": "The blank only adds HfO₂ to HfO₂, which should shift nothing, yet its vacuum step lies 0.26 ± 0.05 V from that of the stack with no layer, for an unknown cause. So the zero of these shifts is unsure by about that much, and those from the blank were mostly more negative than the measured ones.", "threshold_shift_of_all_cells_V": {"mean": -0.39, "standard_error": 0.068, "cells": 112, "mean_from_the_stack_with_no_layer": -0.12}, "r2SCAN": {"vacuum_step_hafnia_less_silica_eV": -0.674, "slab_gap_eV": 2.969, "highest_filled_state_shares": {"O": 0.96, "Si": 0.0, "Hf": 0.04, "Ti": 0.0, "Hg": 0.0}, "lowest_empty_state_shares": {"O": 0.24, "Si": 0.01, "Hf": 0.04, "Ti": 0.66, "Hg": 0.06}, "threshold_shift_V": -0.876, "largest_force_left_eV_per_angstrom": 0.074, "dopants": {"Hg": {"effective_coordination_number": 2.02, "oxygen_bond_angstrom": 2.02, "share_of_its_oxygens_on_Si": 0.25, "share_of_its_oxygens_on_Hf": 0.75}, "Ti": {"effective_coordination_number": 4.44, "oxygen_bond_angstrom": 1.877, "share_of_its_oxygens_on_Si": 0.33, "share_of_its_oxygens_on_Hf": 0.58}}, "Si_O_Si_bridges": 42, "oxygens_on_one_Si": 12, "O_O_bonds": 0}, "structure_from_the_learned_potentials": {"cell_angstrom": [10.5, 10.5, 29.0], "elements": "O O Si O O O O O O O Si O O O Si Si O O Si Si O O Si Si O O Si O Si Si O Si Si Si Si Si O Si Si O Si O Si O O O O O Si O O O O O O Si O O O O O O O Si O O Si O O O O O Hf O O Hf O O O O O Hf Hf Hf O Hf O O O O Hf O O O Hf O O Hf Hf O O O O O O O Hf O O O Hf Hf Hf O O O O O O O O Hf O O O Hf Hf Hf O Hf O Hf O O Hf O O O O Hf Hf Hf O O O Ti O O O O Ti O O O O Ti O Ti O O Hg Ti O Hg Ti O", "tags": "0101110100101101000010010111110001110000000001010000111101111101111110002112122122111122222122111122112112122111211221212211211212222112112212211111111111111111111111", "positions_angstrom": [[8.918, 8.432, 8.378], [0.73, 0.823, 13.942], [9.775, 1.052, 7.144], [7.858, 10.082, 10.162], [10.056, 8.419, 10.626], [5.561, 0.702, 11.062], [4.837, 8.443, 7.976], [0.339, 5.861, 11.129], [6.283, 1.078, 8.592], [0.777, 1.049, 6.557], [6.131, 7.248, 11.122], [5.702, 6.305, 5.548], [0.262, 0.705, 11.31], [5.121, 6.615, 10.002], [7.134, 6.383, 6.42], [10.094, 0.828, 12.792], [3.78, 4.45, 5.293], [2.109, 9.531, 5.432], [1.842, 8.138, 6.273], [5.511, 2.351, 7.946], [9.266, 2.208, 13.201], [2.535, 3.349, 7.246], [4.111, 5.93, 5.943], [8.685, 3.56, 10.494], [6.579, 3.515, 7.723], [9.03, 10.111, 12.911], [0.326, 1.645, 9.981], [3.712, 7.41, 12.89], [8.546, 9.014, 13.985], [8.586, 8.639, 9.926], [4.159, 5.885, 7.567], [8.142, 3.76, 7.445], [2.794, 3.078, 8.816], [2.702, 4.622, 13.712], [1.915, 5.423, 10.767], [0.736, 7.465, 11.131], [8.94, 2.442, 6.845], [2.239, 0.499, 6.13], [9.228, 8.556, 6.787], [8.087, 7.658, 6.018], [5.133, 6.892, 8.41], [8.111, 5.044, 6.42], [3.501, 2.99, 5.982], [4.367, 2.756, 9.015], [4.866, 2.257, 6.472], [10.229, 3.031, 10.555], [2.849, 6.98, 5.624], [1.226, 8.162, 12.57], [3.508, 9.333, 8.305], [3.264, 0.193, 7.411], [6.653, 6.576, 7.962], [2.259, 8.384, 7.842], [7.611, 7.478, 10.501], [2.197, 7.058, 10.433], [2.564, 4.796, 12.1], [4.554, 9.938, 11.145], [0.204, 7.961, 6.33], [2.324, 4.461, 9.557], [7.681, 2.238, 10.572], [6.166, 6.313, 12.464], [5.535, 8.71, 11.45], [1.932, 7.819, 16.737], [8.663, 4.085, 8.956], [6.896, 0.899, 10.111], [3.627, 9.783, 9.83], [8.364, 4.626, 11.662], [2.738, 8.695, 13.036], [1.84, 1.907, 9.44], [7.806, 4.663, 14.617], [9.102, 10.183, 6.535], [2.8, 1.732, 5.199], [9.939, 0.973, 8.764], [10.379, 7.929, 23.374], [4.198, 7.967, 18.281], [7.82, 9.636, 17.785], [6.879, 2.682, 23.376], [2.86, 5.326, 18.001], [1.632, 3.975, 23.748], [3.379, 1.206, 21.987], [5.199, 4.932, 20.033], [10.377, 9.181, 21.79], [3.379, 2.68, 23.374], [3.641, 8.957, 16.342], [10.397, 9.196, 19.762], [1.677, 7.931, 19.594], [8.924, 5.079, 16.592], [8.629, 1.536, 23.801], [3.379, 6.457, 21.989], [6.88, 6.456, 21.988], [8.627, 9.225, 23.748], [8.629, 5.344, 22.276], [9.961, 3.736, 15.482], [10.38, 6.459, 21.985], [1.628, 1.534, 23.799], [8.496, 0.966, 18.239], [1.533, 1.859, 16.569], [7.517, 4.311, 17.732], [3.297, 9.164, 19.64], [3.379, 7.93, 23.376], [5.128, 1.534, 23.8], [1.452, 5.225, 20.139], [1.591, 10.453, 20.135], [10.378, 1.208, 21.988], [4.21, 2.621, 18.568], [6.778, 1.447, 17.014], [5.13, 6.784, 23.8], [3.307, 4.168, 19.502], [6.878, 9.18, 21.792], [10.378, 3.931, 21.794], [7.78, 6.892, 16.752], [6.95, 3.96, 19.606], [9.079, 8.422, 17.0], [6.88, 7.929, 23.375], [9.164, 1.468, 15.874], [10.402, 10.268, 17.955], [5.125, 3.975, 23.749], [8.625, 3.976, 23.75], [9.988, 6.133, 13.789], [6.879, 1.207, 21.989], [4.915, 10.408, 20.074], [8.631, 6.784, 23.801], [5.129, 0.094, 22.276], [8.716, 4.713, 20.18], [5.304, 9.999, 17.051], [3.379, 3.93, 21.79], [1.378, 1.236, 18.444], [5.311, 1.029, 18.47], [1.628, 0.095, 22.273], [9.775, 7.65, 18.717], [5.129, 5.345, 22.276], [5.128, 9.224, 23.749], [8.627, 0.095, 22.275], [6.878, 3.929, 21.792], [2.978, 10.386, 17.981], [1.253, 6.458, 18.21], [1.627, 9.225, 23.746], [7.369, 9.548, 14.968], [8.864, 10.498, 20.099], [3.379, 9.179, 21.791], [10.379, 2.68, 23.376], [0.884, 7.324, 14.897], [1.628, 5.345, 22.276], [1.628, 6.784, 23.801], [6.973, 1.967, 19.38], [2.376, 8.917, 14.592], [6.255, 0.348, 15.579], [2.11, 3.168, 14.157], [1.723, 2.813, 19.618], [3.391, 9.983, 12.305], [6.686, 1.825, 14.443], [8.218, 2.703, 14.623], [2.022, 5.796, 14.546], [9.971, 2.284, 18.821], [10.37, 4.839, 18.145], [9.793, 8.76, 15.05], [0.361, 2.13, 15.284], [4.488, 0.035, 14.873], [4.903, 6.501, 13.879], [10.33, 6.611, 16.465], [4.804, 7.532, 15.38], [6.013, 7.273, 17.691], [10.493, 3.898, 19.733], [8.056, 7.666, 13.297], [3.395, 1.623, 14.379], [8.409, 5.784, 13.163], [4.298, 4.797, 14.059]]}, "structure_after_r2SCAN": {"cell_angstrom": [10.5, 10.5, 29.0], "elements": "O O Si O O O O O O O Si O O O Si Si O O Si Si O O Si Si O O Si O Si Si O Si Si Si Si Si O Si Si O Si O Si O O O O O Si O O O O O O Si O O O O O O O Si O O Si O O O O O Hf O O Hf O O O O O Hf Hf Hf O Hf O O O O Hf O O O Hf O O Hf Hf O O O O O O O Hf O O O Hf Hf Hf O O O O O O O O Hf O O O Hf Hf Hf O Hf O Hf O O Hf O O O O Hf Hf Hf O O O Ti O O O O Ti O O O O Ti O Ti O O Hg Ti O Hg Ti O", "tags": "0101110100101101000010010111110001110000000001010000111101111101111110002112122122111122222122111122112112122111211221212211211212222112112212211111111111111111111111", "positions_angstrom": [[8.918, 8.432, 8.378], [0.969, 0.572, 13.789], [9.775, 1.052, 7.144], [7.866, 10.056, 10.174], [10.094, 8.384, 10.588], [5.548, 0.691, 11.054], [4.837, 8.443, 7.976], [0.277, 5.826, 11.173], [6.283, 1.078, 8.592], [0.777, 1.049, 6.557], [6.151, 7.234, 11.12], [5.702, 6.305, 5.548], [0.356, 0.548, 11.208], [5.133, 6.606, 9.998], [7.134, 6.383, 6.42], [10.258, 0.552, 12.717], [3.78, 4.45, 5.293], [2.109, 9.531, 5.432], [1.842, 8.138, 6.273], [5.511, 2.351, 7.946], [9.363, 1.892, 13.056], [2.535, 3.349, 7.246], [4.111, 5.93, 5.943], [8.724, 3.464, 10.46], [6.579, 3.515, 7.723], [9.302, 9.759, 12.921], [0.381, 1.576, 9.957], [3.744, 7.311, 12.756], [8.854, 8.639, 13.99], [8.604, 8.614, 9.932], [4.159, 5.885, 7.567], [8.142, 3.76, 7.445], [2.794, 3.078, 8.816], [2.916, 4.295, 13.59], [1.836, 5.33, 10.779], [0.736, 7.417, 11.142], [8.94, 2.442, 6.845], [2.239, 0.499, 6.13], [9.228, 8.556, 6.787], [8.087, 7.658, 6.018], [5.133, 6.892, 8.41], [8.111, 5.044, 6.42], [3.501, 2.99, 5.982], [4.367, 2.756, 9.015], [4.866, 2.257, 6.472], [10.269, 2.951, 10.534], [2.849, 6.98, 5.624], [1.266, 8.091, 12.572], [3.508, 9.333, 8.305], [3.264, 0.193, 7.411], [6.653, 6.576, 7.962], [2.259, 8.384, 7.842], [7.634, 7.454, 10.5], [2.165, 6.946, 10.433], [2.423, 4.554, 12.061], [4.56, 9.907, 11.15], [0.204, 7.961, 6.33], [2.255, 4.439, 9.521], [7.696, 2.186, 10.538], [6.178, 6.351, 12.473], [5.584, 8.714, 11.416], [2.226, 7.366, 16.751], [8.663, 4.085, 8.956], [6.889, 0.861, 10.106], [3.612, 9.756, 9.843], [8.431, 4.466, 11.679], [2.793, 8.58, 13.033], [1.883, 1.865, 9.415], [8.155, 4.306, 14.643], [9.102, 10.183, 6.535], [2.8, 1.732, 5.199], [9.939, 0.973, 8.764], [10.693, 7.322, 23.394], [4.498, 7.494, 18.24], [8.092, 9.089, 17.81], [7.193, 2.074, 23.396], [3.163, 4.776, 17.993], [1.946, 3.368, 23.768], [3.693, 0.599, 22.007], [5.496, 4.37, 20.061], [10.691, 8.574, 21.81], [3.693, 2.073, 23.394], [3.884, 8.584, 16.315], [10.744, 8.602, 19.8], [2.0, 7.375, 19.597], [9.195, 4.626, 16.627], [8.943, 0.928, 23.821], [3.693, 5.85, 22.009], [7.194, 5.849, 22.008], [8.941, 8.617, 23.768], [8.943, 4.737, 22.296], [10.214, 3.273, 15.515], [10.694, 5.852, 22.005], [1.942, 0.926, 23.819], [8.762, 0.382, 18.416], [1.795, 1.291, 16.554], [7.816, 3.813, 17.762], [3.618, 8.624, 19.65], [3.693, 7.323, 23.396], [5.443, 0.927, 23.82], [1.755, 4.658, 20.146], [1.896, 9.896, 20.142], [10.692, 0.6, 22.008], [4.528, 2.096, 18.55], [7.131, 0.906, 17.083], [5.444, 6.177, 23.82], [3.618, 3.617, 19.502], [7.192, 8.572, 21.812], [10.692, 3.324, 21.814], [8.088, 6.439, 16.734], [7.241, 3.41, 19.627], [9.42, 7.946, 17.051], [7.194, 7.322, 23.395], [9.45, 0.989, 15.631], [10.671, 9.694, 17.988], [5.439, 3.368, 23.769], [8.94, 3.369, 23.77], [10.442, 5.645, 13.87], [7.193, 0.6, 22.009], [5.224, 9.853, 20.077], [8.945, 6.176, 23.821], [5.443, -0.513, 22.296], [9.022, 4.134, 20.196], [5.6, 9.518, 17.015], [3.693, 3.323, 21.811], [1.65, 0.688, 18.438], [5.597, 0.487, 18.477], [1.942, -0.513, 22.293], [10.074, 7.092, 18.749], [5.443, 4.737, 22.296], [5.442, 8.617, 23.769], [8.942, -0.512, 22.296], [7.193, 3.322, 21.813], [3.288, 9.891, 18.009], [1.579, 5.922, 18.206], [1.941, 8.618, 23.767], [7.598, 9.124, 14.884], [9.164, 9.891, 20.151], [3.693, 8.572, 21.811], [10.693, 2.073, 23.396], [1.195, 6.935, 14.947], [1.942, 4.738, 22.296], [1.942, 6.177, 23.821], [7.243, 1.415, 19.453], [2.537, 8.66, 14.632], [6.549, -0.054, 15.58], [2.355, 2.889, 14.183], [2.025, 2.265, 19.581], [3.432, 9.908, 12.347], [6.906, 1.49, 14.547], [8.485, 2.321, 14.597], [2.57, 5.594, 14.491], [10.256, 1.729, 18.817], [10.672, 4.32, 18.152], [10.067, 8.342, 15.082], [0.646, 1.7, 15.265], [4.726, -0.251, 14.929], [4.837, 6.248, 13.749], [10.657, 6.13, 16.482], [4.969, 7.175, 15.306], [6.305, 6.864, 17.602], [10.795, 3.365, 19.734], [8.494, 7.256, 13.259], [3.682, 1.368, 14.435], [8.832, 5.427, 13.232], [4.542, 4.407, 13.628]]}, "run_times": ["melt and quench of 2 cells with the learned potential PET-MAD, 64 runs (166 atoms): 3,304 to 5,383 s each on 4 vCPUs (AMD EPYC, Intel Xeon).", "r²SCAN relaxation, 123 runs (166 atoms): 114 to 1,283 s each on 16 vCPUs (AMD EPYC, Intel Xeon).", "HSE06 single point, 4 runs (166 atoms): 434 to 530 s each on 16 vCPUs (AMD EPYC)."]}